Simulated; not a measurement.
{"material": "amorphous Nb₀.₉La₀.₁O₂.₄ on GaN", "family": "amorphous insulators on GaN and silicon carbide", "design": {"channel": "GaN", "host": "Nb", "guest": "La", "share": 0.1, "nitrogen": 0}, "what": "one periodic stack of amorphous Nb₀.₉La₀.₁O₂.₄ and GaN(0001), with two interfaces", "formula": "Ga120La3Nb27H18N120O81", "method": "Quenched from the melt with the learned potential PET-MAD, and partly relaxed in r²SCAN with the channel's inner planes held. The barriers use this stack's line-up, HSE06 edges for the channel, and dielectric-dependent PBE0 edges for the vibrating glass. The channel is two mirrored halves, whose backs are capped with hydrogen and face each other across a gap.", "check_against_measurements": {"summary": "Barriers for holes were compared with 18 photoemission values from three groups, mostly of simple oxides on GaN. A change of insulator within one group's values was 0.63 eV off, against 1.03 eV for predicting no change, but among the metal oxides alone it was hardly better than predicting no change. Barriers for electrons failed the same check (1.6 eV off, no better than no change), and oxynitrides, the interface's own dipole and the other properties are unchecked.", "properties": {"barrier for holes": {"bar": "missed, with an error in a change of 0.63 eV, where 0.5 was allowed and predicting no change gives 1.03", "least_change_taken_as_resolved": "0.65 eV"}}, "failed": {"barrier for electrons": "an error in a change of 1.63 eV, against a bar of 0.50 and 1.60 for predicting no change"}}, "known_limit": "Against 12 measured cases on GaN and SiC, ten of this method's conduction edges were within about 0.8 eV, as often high as low. MgO's was about 3 eV too low, and that of an oxide of Al and Ti 1.5 eV too high. So a change in the barrier for electrons between insulators was no better than predicting none.", "caveats": ["By our own rule, a cell is partly crystallised if its cations' strongest Bragg peak is over half a perfect crystal's. Glassy ones have 0.15 to 0.4 of it, and some lie between.", "The hybrid's gaps of these glasses can miss those of real films by about 2 eV either way. Silica's is 9.9 eV against a measured 8.9 (Afanas'ev and Stesmans, 2000), and MgO's barriers on GaN are 2.3 eV for holes and 0.1 for electrons, against a measured 1.2 and 2.8 (Supardan and colleagues, 2019)."], "quench_ps": 13.8, "partly_crystallised": false, "strongest_bragg_peak_of_the_cations": 0.343, "barriers_ev": {"electrons": 0.941, "holes": 1.189}, "r2scan_gap_at_one_k_point_ev": 2.341, "largest_force_left_ev_angstrom": 0.108, "structure_from_learned_potential": {"lattice_angstrom": [[9.567, 5.524, 0.0], [-9.567, 5.524, 0.0], [0.0, 0.0, 48.603]], "sites_fractional": [["Ga", 0.9997, 0.5044, 0.5782], ["Ga", 0.1657, 0.8357, 0.5775], ["Ga", 0.9997, 0.0, 0.5768], ["Ga", 0.1658, 0.3334, 0.5741], ["Ga", 0.333, 0.6689, 0.5775], ["Ga", 0.3355, 0.1669, 0.5784], ["Ga", 0.5016, 0.5018, 0.5767], ["Ga", 0.6696, 0.8386, 0.5778], ["Ga", 0.5053, 0.0068, 0.5786], ["Ga", 0.6708, 0.3361, 0.576], ["Ga", 0.8372, 0.6726, 0.5762], ["Ga", 0.8362, 0.1704, 0.5763], ["N", 0.1684, 0.6707, 0.5647], ["N", 0.3362, 0.0011, 0.5651], ["N", 0.1689, 0.1657, 0.5644], ["N", 0.3354, 0.5033, 0.5633], ["N", 0.5006, 0.8371, 0.5656], ["N", 0.5009, 0.334, 0.5648], ["N", 0.6673, 0.6701, 0.5647], ["N", 0.8357, 0.0036, 0.5635], ["N", 0.6688, 0.169, 0.5635], ["N", 0.833, 0.5042, 0.5631], ["N", 0.0019, 0.8364, 0.563], ["N", 0.0006, 0.338, 0.5638], ["Ga", 0.1667, 0.6671, 0.5243], ["Ga", 0.3339, 1.0, 0.5245], ["Ga", 0.1671, 0.1656, 0.5239], ["Ga", 0.3341, 0.5012, 0.5235], ["Ga", 0.5001, 0.8341, 0.5246], ["Ga", 0.5, 0.3331, 0.5241], ["Ga", 0.6669, 0.6673, 0.5241], ["Ga", 0.8337, 0.0004, 0.5237], ["Ga", 0.6667, 0.1666, 0.5236], ["Ga", 0.8335, 0.5006, 0.5236], ["Ga", 0.0004, 0.8336, 0.5234], ["Ga", 0.9994, 0.3343, 0.5236], ["N", 0.0, 0.5, 0.5107], ["N", 0.1667, 0.8333, 0.5107], ["N", 0.0, 0.0, 0.5107], ["N", 0.1667, 0.3333, 0.5107], ["N", 0.3333, 0.6667, 0.5107], ["N", 0.3333, 0.1667, 0.5107], ["N", 0.5, 0.5, 0.5107], ["N", 0.6667, 0.8333, 0.5107], ["N", 0.5, 0.0, 0.5107], ["N", 0.6667, 0.3333, 0.5107], ["N", 0.8333, 0.6667, 0.5107], ["N", 0.8333, 0.1667, 0.5107], ["Ga", 0.0, 0.5, 0.4704], ["Ga", 0.1667, 0.8333, 0.4704], ["Ga", 0.0, 0.0, 0.4704], ["Ga", 0.1667, 0.3333, 0.4704], ["Ga", 0.3333, 0.6667, 0.4704], ["Ga", 0.3333, 0.1667, 0.4704], ["Ga", 0.5, 0.5, 0.4704], ["Ga", 0.6667, 0.8333, 0.4704], ["Ga", 0.5, 0.0, 0.4704], ["Ga", 0.6667, 0.3333, 0.4704], ["Ga", 0.8333, 0.6667, 0.4704], ["Ga", 0.8333, 0.1667, 0.4704], ["N", 0.1667, 0.6667, 0.4572], ["N", 0.3333, 1.0, 0.4572], ["N", 0.1667, 0.1667, 0.4572], ["N", 0.3333, 0.5, 0.4572], ["N", 0.5, 0.8333, 0.4572], ["N", 0.5, 0.3333, 0.4572], ["N", 0.6667, 0.6667, 0.4572], ["N", 0.8333, 1.0, 0.4572], ["N", 0.6667, 0.1667, 0.4572], ["N", 0.8333, 0.5, 0.4572], ["N", 0.0, 0.8333, 0.4572], ["N", 1.0, 0.3333, 0.4572], ["Ga", 0.1667, 0.6667, 0.417], ["Ga", 0.3333, 1.0, 0.417], ["Ga", 0.1667, 0.1667, 0.417], ["Ga", 0.3333, 0.5, 0.417], ["Ga", 0.5, 0.8333, 0.417], ["Ga", 0.5, 0.3333, 0.417], ["Ga", 0.6667, 0.6667, 0.417], ["Ga", 0.8333, 1.0, 0.417], ["Ga", 0.6667, 0.1667, 0.417], ["Ga", 0.8333, 0.5, 0.417], ["Ga", 0.0, 0.8333, 0.417], ["Ga", 1.0, 0.3333, 0.417], ["N", 0.0, 0.5, 0.4038], ["N", 0.1667, 0.8333, 0.4038], ["N", 0.0, 0.0, 0.4038], ["N", 0.1667, 0.3333, 0.4038], ["N", 0.3333, 0.6667, 0.4038], ["N", 0.3333, 0.1667, 0.4038], ["N", 0.5, 0.5, 0.4038], ["N", 0.6667, 0.8333, 0.4038], ["N", 0.5, 0.0, 0.4038], ["N", 0.6667, 0.3333, 0.4038], ["N", 0.8333, 0.6667, 0.4038], ["N", 0.8333, 0.1667, 0.4038], ["Ga", 0.0, 0.5, 0.3635], ["Ga", 0.1667, 0.8333, 0.3635], ["Ga", 0.0, 0.0, 0.3635], ["Ga", 0.1667, 0.3333, 0.3635], ["Ga", 0.3333, 0.6667, 0.3635], ["Ga", 0.3333, 0.1667, 0.3635], ["Ga", 0.5, 0.5, 0.3635], ["Ga", 0.6667, 0.8333, 0.3635], ["Ga", 0.5, 0.0, 0.3635], ["Ga", 0.6667, 0.3333, 0.3635], ["Ga", 0.8333, 0.6667, 0.3635], ["Ga", 0.8333, 0.1667, 0.3635], ["N", 0.1667, 0.6667, 0.3504], ["N", 0.3333, 1.0, 0.3504], ["N", 0.1667, 0.1667, 0.3504], ["N", 0.3333, 0.5, 0.3504], ["N", 0.5, 0.8333, 0.3504], ["N", 0.5, 0.3333, 0.3504], ["N", 0.6667, 0.6667, 0.3504], ["N", 0.8333, 1.0, 0.3504], ["N", 0.6667, 0.1667, 0.3504], ["N", 0.8333, 0.5, 0.3504], ["N", 0.0, 0.8333, 0.3504], ["N", 1.0, 0.3333, 0.3504], ["H", 0.3333, 1.0, 0.3294], ["H", 0.1667, 0.1667, 0.3294], ["H", 0.3333, 0.5, 0.3294], ["H", 0.5, 0.8333, 0.3294], ["H", 0.6667, 0.6667, 0.3294], ["H", 0.6667, 0.1667, 0.3294], ["H", 0.8333, 0.5, 0.3294], ["H", 0.0, 0.8333, 0.3294], ["H", 1.0, 0.3333, 0.3294], ["Ga", 0.0043, 0.4995, 0.9998], ["Ga", 0.1651, 0.8282, 0.9989], ["Ga", 0.0013, 0.9974, 0.9975], ["Ga", 0.1663, 0.3292, 0.0], ["Ga", 0.3371, 0.6668, 0.9992], ["Ga", 0.3318, 0.1631, 0.0003], ["Ga", 0.5001, 0.5006, 0.9995], ["Ga", 0.67, 0.8355, 0.0018], ["Ga", 0.498, 0.998, 0.0016], ["Ga", 0.6655, 0.3305, 0.0003], ["Ga", 0.8307, 0.6626, 0.0005], ["Ga", 0.8359, 0.169, 0.0004], ["N", 0.1708, 0.6661, 0.013], ["N", 0.3288, 0.996, 0.0137], ["N", 0.1654, 0.1632, 0.0132], ["N", 0.3331, 0.4985, 0.0122], ["N", 0.5009, 0.832, 0.0135], ["N", 0.4983, 0.3329, 0.0128], ["N", 0.6654, 0.6658, 0.0137], ["N", 0.8373, 0.002, 0.0125], ["N", 0.6669, 0.1655, 0.0131], ["N", 0.8352, 0.4966, 0.0128], ["N", 0.999, 0.8299, 0.0123], ["N", 0.003, 0.3339, 0.0138], ["Ga", 0.1675, 0.667, 0.0531], ["Ga", 0.3319, 0.9992, 0.0535], ["Ga", 0.1662, 0.1658, 0.0531], ["Ga", 0.3332, 0.4998, 0.053], ["Ga", 0.4996, 0.8328, 0.0536], ["Ga", 0.4994, 0.3333, 0.0532], ["Ga", 0.6664, 0.6662, 0.0537], ["Ga", 0.835, 0.0008, 0.0531], ["Ga", 0.667, 0.1668, 0.0534], ["Ga", 0.8341, 0.4996, 0.0532], ["Ga", 0.0005, 0.8335, 0.0527], ["Ga", 0.0009, 0.3339, 0.0535], ["N", 0.0, 0.5, 0.0666], ["N", 0.1667, 0.8333, 0.0666], ["N", 0.0, 0.0, 0.0666], ["N", 0.1667, 0.3333, 0.0666], ["N", 0.3333, 0.6667, 0.0666], ["N", 0.3333, 0.1667, 0.0666], ["N", 0.5, 0.5, 0.0666], ["N", 0.6667, 0.8333, 0.0666], ["N", 0.5, 0.0, 0.0666], ["N", 0.6667, 0.3333, 0.0666], ["N", 0.8333, 0.6667, 0.0666], ["N", 0.8333, 0.1667, 0.0666], ["Ga", 0.0, 0.5, 0.1069], ["Ga", 0.1667, 0.8333, 0.1069], ["Ga", 0.0, 0.0, 0.1069], ["Ga", 0.1667, 0.3333, 0.1069], ["Ga", 0.3333, 0.6667, 0.1069], ["Ga", 0.3333, 0.1667, 0.1069], ["Ga", 0.5, 0.5, 0.1069], ["Ga", 0.6667, 0.8333, 0.1069], ["Ga", 0.5, 0.0, 0.1069], ["Ga", 0.6667, 0.3333, 0.1069], ["Ga", 0.8333, 0.6667, 0.1069], ["Ga", 0.8333, 0.1667, 0.1069], ["N", 0.1667, 0.6667, 0.12], ["N", 0.3333, 1.0, 0.12], ["N", 0.1667, 0.1667, 0.12], ["N", 0.3333, 0.5, 0.12], ["N", 0.5, 0.8333, 0.12], ["N", 0.5, 0.3333, 0.12], ["N", 0.6667, 0.6667, 0.12], ["N", 0.8333, 1.0, 0.12], ["N", 0.6667, 0.1667, 0.12], ["N", 0.8333, 0.5, 0.12], ["N", 0.0, 0.8333, 0.12], ["N", 1.0, 0.3333, 0.12], ["Ga", 0.1667, 0.6667, 0.1603], ["Ga", 0.3333, 1.0, 0.1603], ["Ga", 0.1667, 0.1667, 0.1603], ["Ga", 0.3333, 0.5, 0.1603], ["Ga", 0.5, 0.8333, 0.1603], ["Ga", 0.5, 0.3333, 0.1603], ["Ga", 0.6667, 0.6667, 0.1603], ["Ga", 0.8333, 1.0, 0.1603], ["Ga", 0.6667, 0.1667, 0.1603], ["Ga", 0.8333, 0.5, 0.1603], ["Ga", 0.0, 0.8333, 0.1603], ["Ga", 1.0, 0.3333, 0.1603], ["N", 0.0, 0.5, 0.1735], ["N", 0.1667, 0.8333, 0.1735], ["N", 0.0, 0.0, 0.1735], ["N", 0.1667, 0.3333, 0.1735], ["N", 0.3333, 0.6667, 0.1735], ["N", 0.3333, 0.1667, 0.1735], ["N", 0.5, 0.5, 0.1735], ["N", 0.6667, 0.8333, 0.1735], ["N", 0.5, 0.0, 0.1735], ["N", 0.6667, 0.3333, 0.1735], ["N", 0.8333, 0.6667, 0.1735], ["N", 0.8333, 0.1667, 0.1735], ["Ga", 0.0, 0.5, 0.2137], ["Ga", 0.1667, 0.8333, 0.2137], ["Ga", 0.0, 0.0, 0.2137], ["Ga", 0.1667, 0.3333, 0.2137], ["Ga", 0.3333, 0.6667, 0.2137], ["Ga", 0.3333, 0.1667, 0.2137], ["Ga", 0.5, 0.5, 0.2137], ["Ga", 0.6667, 0.8333, 0.2137], ["Ga", 0.5, 0.0, 0.2137], ["Ga", 0.6667, 0.3333, 0.2137], ["Ga", 0.8333, 0.6667, 0.2137], ["Ga", 0.8333, 0.1667, 0.2137], ["N", 0.1667, 0.6667, 0.2269], ["N", 0.3333, 1.0, 0.2269], ["N", 0.1667, 0.1667, 0.2269], ["N", 0.3333, 0.5, 0.2269], ["N", 0.5, 0.8333, 0.2269], ["N", 0.5, 0.3333, 0.2269], ["N", 0.6667, 0.6667, 0.2269], ["N", 0.8333, 1.0, 0.2269], ["N", 0.6667, 0.1667, 0.2269], ["N", 0.8333, 0.5, 0.2269], ["N", 0.0, 0.8333, 0.2269], ["N", 1.0, 0.3333, 0.2269], ["H", 0.3333, 1.0, 0.2479], ["H", 0.1667, 0.1667, 0.2479], ["H", 0.3333, 0.5, 0.2479], ["H", 0.5, 0.8333, 0.2479], ["H", 0.6667, 0.6667, 0.2479], ["H", 0.6667, 0.1667, 0.2479], ["H", 0.8333, 0.5, 0.2479], ["H", 0.0, 0.8333, 0.2479], ["H", 1.0, 0.3333, 0.2479], ["Nb", 0.4811, 0.5205, 0.8321], ["O", 0.6906, 0.8689, 0.615], ["O", 0.4216, 0.8436, 0.805], ["O", 0.3482, 0.1589, 0.6166], ["O", 0.2855, 0.2652, 0.9092], ["Nb", 0.4639, 0.5215, 0.7677], ["Nb", 0.0013, 0.3124, 0.9379], ["O", 0.7854, 0.4775, 0.8666], ["O", 0.7975, 0.0587, 0.8105], ["O", 0.1687, 0.4943, 0.9202], ["O", 0.4722, 0.9971, 0.9648], ["O", 0.3, 0.4377, 0.8499], ["Nb", 0.5441, 0.7124, 0.9395], ["O", 0.587, 0.9191, 0.8513], ["O", 0.5733, 0.1425, 0.8257], ["O", 0.0383, 0.4772, 0.8611], ["Nb", 0.1618, 0.2126, 0.6762], ["O", 0.4378, 0.6709, 0.7584], ["O", 0.1546, 0.6212, 0.808], ["O", 0.9605, 0.2353, 0.7611], ["O", 0.2751, 0.3803, 0.7514], ["O", 0.2826, 0.9976, 0.7186], ["O", 0.1775, 0.338, 0.612], ["O", 0.6655, 0.8423, 0.9631], ["O", 0.0874, 0.0988, 0.7927], ["Nb", 0.0143, 0.8477, 0.6406], ["O", 0.1471, 0.0177, 0.6609], ["O", 0.3606, 0.6729, 0.9595], ["O", 0.045, 0.5059, 0.9623], ["O", 0.9757, 0.5207, 0.614], ["O", 0.3609, 0.087, 0.7745], ["Nb", 0.1755, 0.1602, 0.9364], ["Nb", 0.9717, 0.1772, 0.7969], ["Nb", 0.69, 0.1762, 0.6386], ["O", 0.3231, 0.8315, 0.9184], ["Nb", 0.6938, 0.5814, 0.8802], ["O", 0.5603, 0.5025, 0.7398], ["Nb", 0.3557, 0.0031, 0.9381], ["O", 0.1181, 0.2131, 0.7113], ["O", 0.3156, 0.1443, 0.9621], ["La", 0.4086, 0.2031, 0.8762], ["O", 0.538, 0.0531, 0.6167], ["La", 0.5921, 0.386, 0.7018], ["O", 0.5148, 0.5265, 0.9604], ["O", 0.2847, 0.1122, 0.8334], ["La", 0.9539, 0.7981, 0.9281], ["O", 0.1582, 0.3044, 0.9619], ["O", 0.8642, 0.2116, 0.9635], ["Nb", 0.5944, 0.0063, 0.8147], ["Nb", 0.8268, 0.987, 0.6399], ["Nb", 0.3047, 0.8682, 0.7019], ["O", 0.8854, 0.3363, 0.9103], ["Nb", 0.1901, 0.6544, 0.9366], ["O", 0.1475, 0.6828, 0.7], ["Nb", 0.1946, 0.5237, 0.8355], ["O", 0.8583, 0.7425, 0.8814], ["O", 0.3241, 0.6412, 0.6159], ["O", 0.4799, 0.9275, 0.717], ["O", 0.5689, 0.2101, 0.7308], ["Nb", 0.9302, 0.4925, 0.8888], ["O", 0.0005, 0.1538, 0.6568], ["Nb", 0.6529, 0.4817, 0.9406], ["O", 0.6442, 0.343, 0.9627], ["Nb", 0.3017, 0.7007, 0.7798], ["O", 0.8571, 0.8617, 0.6595], ["Nb", 0.3663, 0.1043, 0.6515], ["O", 0.8123, 0.543, 0.9171], ["O", 0.5396, 0.4075, 0.8486], ["O", 0.9763, 0.9769, 0.6146], ["O", 0.3, 0.8278, 0.7559], ["O", 0.6948, 0.3408, 0.6144], ["O", 0.6652, 0.6686, 0.9189], ["O", 0.4811, 0.1306, 0.9159], ["O", 0.3914, 0.3521, 0.7974], ["O", 0.8429, 0.503, 0.7124], ["O", 0.2646, 0.4127, 0.6664], ["O", 0.142, 0.8569, 0.6148], ["O", 0.5241, 0.801, 0.9092], ["O", 0.183, 0.9999, 0.9193], ["O", 0.8541, 0.3847, 0.6607], ["O", 0.685, 0.4989, 0.6598], ["O", 0.343, 0.5612, 0.8063], ["O", 0.8275, 0.1633, 0.6144], ["Nb", 0.4396, 0.848, 0.8764], ["O", 0.9751, 0.6744, 0.6599], ["O", 0.0151, 0.1722, 0.92], ["Nb", 0.3201, 0.4834, 0.6299], ["O", 0.6003, 0.0469, 0.773], ["O", 0.8485, 0.6843, 0.6149], ["O", 0.0584, 0.3294, 0.8182], ["O", 0.3583, 0.2377, 0.6752], ["O", 0.3879, 0.974, 0.8707], ["Nb", 0.1106, 0.3691, 0.739], ["Nb", 0.284, 0.1594, 0.7987], ["O", 0.56, 0.4177, 0.9056], ["O", 0.3312, 0.9246, 0.6641], ["O", 0.5583, 0.1956, 0.6634], ["Nb", 0.9739, 0.5177, 0.6899], ["O", 0.3063, 0.6848, 0.8593], ["O", 0.1506, 0.531, 0.7555], ["O", 0.0124, 0.9908, 0.96], ["O", 0.8036, 0.6428, 0.9633], ["O", 0.0656, 0.66, 0.9079], ["O", 0.5898, 0.5986, 0.7984], ["Nb", 0.4736, 0.0448, 0.7484], ["O", 0.5946, 0.6551, 0.859], ["Nb", 0.8201, 0.5169, 0.6352], ["O", 0.4779, 0.492, 0.615], ["O", 0.0387, 0.4024, 0.7049], ["O", 0.1636, 0.8001, 0.9606], ["O", 0.716, 0.0505, 0.6604]]}, "structure_after_r2scan": {"lattice_angstrom": [[9.567, 5.524, 0.0], [-9.567, 5.524, 0.0], [0.0, 0.0, 48.603]], "sites_fractional": [["Ga", 0.9993, 0.5047, 0.5785], ["Ga", 0.1659, 0.8366, 0.5776], ["Ga", 0.9992, 0.0002, 0.5769], ["Ga", 0.1657, 0.3339, 0.5744], ["Ga", 0.3328, 0.6696, 0.5778], ["Ga", 0.3347, 0.1678, 0.5782], ["Ga", 0.5012, 0.5021, 0.5767], ["Ga", 0.669, 0.8389, 0.5781], ["Ga", 0.5049, 0.0089, 0.5798], ["Ga", 0.6703, 0.3365, 0.5762], ["Ga", 0.8363, 0.6725, 0.576], ["Ga", 0.8356, 0.1703, 0.5765], ["N", 0.1679, 0.6708, 0.5648], ["N", 0.3363, 0.002, 0.5652], ["N", 0.1681, 0.1661, 0.5643], ["N", 0.335, 0.5039, 0.5633], ["N", 0.5005, 0.8387, 0.566], ["N", 0.5008, 0.3345, 0.5646], ["N", 0.6669, 0.6709, 0.5647], ["N", 0.8351, 0.0036, 0.5636], ["N", 0.6684, 0.1692, 0.5637], ["N", 0.833, 0.5045, 0.5631], ["N", 0.0016, 0.8368, 0.5631], ["N", 0.0003, 0.3382, 0.564], ["Ga", 0.1666, 0.6671, 0.5244], ["Ga", 0.3342, 0.0001, 0.5246], ["Ga", 0.167, 0.1658, 0.5239], ["Ga", 0.334, 0.5013, 0.5236], ["Ga", 0.5, 0.8346, 0.5249], ["Ga", 0.5, 0.3333, 0.5241], ["Ga", 0.6668, 0.6675, 0.5241], ["Ga", 0.8336, 0.0004, 0.5238], ["Ga", 0.6664, 0.1664, 0.5239], ["Ga", 0.8335, 0.5006, 0.5236], ["Ga", 0.0004, 0.8338, 0.5235], ["Ga", 0.9994, 0.3343, 0.5238], ["N", 0.0, 0.5, 0.5107], ["N", 0.1667, 0.8333, 0.5107], ["N", 0.0, 0.0, 0.5107], ["N", 0.1667, 0.3333, 0.5107], ["N", 0.3333, 0.6667, 0.5107], ["N", 0.3333, 0.1667, 0.5107], ["N", 0.5, 0.5, 0.5107], ["N", 0.6667, 0.8333, 0.5107], ["N", 0.5, 0.0, 0.5107], ["N", 0.6667, 0.3333, 0.5107], ["N", 0.8333, 0.6667, 0.5107], ["N", 0.8333, 0.1667, 0.5107], ["Ga", 0.0, 0.5, 0.4704], ["Ga", 0.1667, 0.8333, 0.4704], ["Ga", 0.0, 0.0, 0.4704], ["Ga", 0.1667, 0.3333, 0.4704], ["Ga", 0.3333, 0.6667, 0.4704], ["Ga", 0.3333, 0.1667, 0.4704], ["Ga", 0.5, 0.5, 0.4704], ["Ga", 0.6667, 0.8333, 0.4704], ["Ga", 0.5, 0.0, 0.4704], ["Ga", 0.6667, 0.3333, 0.4704], ["Ga", 0.8333, 0.6667, 0.4704], ["Ga", 0.8333, 0.1667, 0.4704], ["N", 0.1667, 0.6667, 0.4572], ["N", 0.3333, 1.0, 0.4572], ["N", 0.1667, 0.1667, 0.4572], ["N", 0.3333, 0.5, 0.4572], ["N", 0.5, 0.8333, 0.4572], ["N", 0.5, 0.3333, 0.4572], ["N", 0.6667, 0.6667, 0.4572], ["N", 0.8333, 1.0, 0.4572], ["N", 0.6667, 0.1667, 0.4572], ["N", 0.8333, 0.5, 0.4572], ["N", 0.0, 0.8333, 0.4572], ["N", 1.0, 0.3333, 0.4572], ["Ga", 0.1667, 0.6667, 0.417], ["Ga", 0.3333, 1.0, 0.417], ["Ga", 0.1667, 0.1667, 0.417], ["Ga", 0.3333, 0.5, 0.417], ["Ga", 0.5, 0.8333, 0.417], ["Ga", 0.5, 0.3333, 0.417], ["Ga", 0.6667, 0.6667, 0.417], ["Ga", 0.8333, 1.0, 0.417], ["Ga", 0.6667, 0.1667, 0.417], ["Ga", 0.8333, 0.5, 0.417], ["Ga", 0.0, 0.8333, 0.417], ["Ga", 1.0, 0.3333, 0.417], ["N", 0.0, 0.5, 0.4038], ["N", 0.1667, 0.8333, 0.4038], ["N", 0.0, 0.0, 0.4038], ["N", 0.1667, 0.3333, 0.4038], ["N", 0.3333, 0.6667, 0.4038], ["N", 0.3333, 0.1667, 0.4038], ["N", 0.5, 0.5, 0.4038], ["N", 0.6667, 0.8333, 0.4038], ["N", 0.5, 0.0, 0.4038], ["N", 0.6667, 0.3333, 0.4038], ["N", 0.8333, 0.6667, 0.4038], ["N", 0.8333, 0.1667, 0.4038], ["Ga", 0.0, 0.5, 0.3635], ["Ga", 0.1667, 0.8333, 0.3635], ["Ga", 0.0, 0.0, 0.3635], ["Ga", 0.1667, 0.3333, 0.3635], ["Ga", 0.3333, 0.6667, 0.3635], ["Ga", 0.3333, 0.1667, 0.3635], ["Ga", 0.5, 0.5, 0.3635], ["Ga", 0.6667, 0.8333, 0.3635], ["Ga", 0.5, 0.0, 0.3635], ["Ga", 0.6667, 0.3333, 0.3635], ["Ga", 0.8333, 0.6667, 0.3635], ["Ga", 0.8333, 0.1667, 0.3635], ["N", 0.1667, 0.6667, 0.3504], ["N", 0.3333, 1.0, 0.3504], ["N", 0.1667, 0.1667, 0.3504], ["N", 0.3333, 0.5, 0.3504], ["N", 0.5, 0.8333, 0.3504], ["N", 0.5, 0.3333, 0.3504], ["N", 0.6667, 0.6667, 0.3504], ["N", 0.8333, 1.0, 0.3504], ["N", 0.6667, 0.1667, 0.3504], ["N", 0.8333, 0.5, 0.3504], ["N", 0.0, 0.8333, 0.3504], ["N", 1.0, 0.3333, 0.3504], ["H", 0.3333, 1.0, 0.3294], ["H", 0.1667, 0.1667, 0.3294], ["H", 0.3333, 0.5, 0.3294], ["H", 0.5, 0.8333, 0.3294], ["H", 0.6667, 0.6667, 0.3294], ["H", 0.6667, 0.1667, 0.3294], ["H", 0.8333, 0.5, 0.3294], ["H", 0.0, 0.8333, 0.3294], ["H", 1.0, 0.3333, 0.3294], ["Ga", 0.0027, 0.4973, 0.0001], ["Ga", 0.164, 0.8264, 0.999], ["Ga", 0.0002, 0.9955, 0.9976], ["Ga", 0.1652, 0.3274, 0.9998], ["Ga", 0.3356, 0.6651, 0.9993], ["Ga", 0.3309, 0.1614, 0.0001], ["Ga", 0.4988, 0.499, 0.9998], ["Ga", 0.6684, 0.8338, 0.0015], ["Ga", 0.4966, 0.9966, 0.0015], ["Ga", 0.6646, 0.3297, 0.0006], ["Ga", 0.8295, 0.6614, 0.0002], ["Ga", 0.8346, 0.1672, 0.0007], ["N", 0.1697, 0.6641, 0.0131], ["N", 0.328, 0.9949, 0.0137], ["N", 0.1648, 0.1618, 0.0131], ["N", 0.3317, 0.4969, 0.0124], ["N", 0.4998, 0.8309, 0.0134], ["N", 0.4972, 0.3313, 0.0129], ["N", 0.6645, 0.6648, 0.0137], ["N", 0.836, 0.0, 0.0126], ["N", 0.6657, 0.1641, 0.0131], ["N", 0.8345, 0.4958, 0.0128], ["N", 0.9981, 0.8282, 0.0124], ["N", 0.0024, 0.3321, 0.0138], ["Ga", 0.1674, 0.6668, 0.0531], ["Ga", 0.3318, 0.9992, 0.0534], ["Ga", 0.1661, 0.1657, 0.053], ["Ga", 0.3329, 0.4995, 0.053], ["Ga", 0.4996, 0.8327, 0.0535], ["Ga", 0.4991, 0.333, 0.0532], ["Ga", 0.6664, 0.6662, 0.0536], ["Ga", 0.8347, 0.0004, 0.053], ["Ga", 0.6668, 0.1666, 0.0534], ["Ga", 0.834, 0.4997, 0.0532], ["Ga", 0.0002, 0.8332, 0.0527], ["Ga", 0.0009, 0.3336, 0.0535], ["N", 0.0, 0.5, 0.0666], ["N", 0.1667, 0.8333, 0.0666], ["N", 0.0, 0.0, 0.0666], ["N", 0.1667, 0.3333, 0.0666], ["N", 0.3333, 0.6667, 0.0666], ["N", 0.3333, 0.1667, 0.0666], ["N", 0.5, 0.5, 0.0666], ["N", 0.6667, 0.8333, 0.0666], ["N", 0.5, 0.0, 0.0666], ["N", 0.6667, 0.3333, 0.0666], ["N", 0.8333, 0.6667, 0.0666], ["N", 0.8333, 0.1667, 0.0666], ["Ga", 0.0, 0.5, 0.1069], ["Ga", 0.1667, 0.8333, 0.1069], ["Ga", 0.0, 0.0, 0.1069], ["Ga", 0.1667, 0.3333, 0.1069], ["Ga", 0.3333, 0.6667, 0.1069], ["Ga", 0.3333, 0.1667, 0.1069], ["Ga", 0.5, 0.5, 0.1069], ["Ga", 0.6667, 0.8333, 0.1069], ["Ga", 0.5, 0.0, 0.1069], ["Ga", 0.6667, 0.3333, 0.1069], ["Ga", 0.8333, 0.6667, 0.1069], ["Ga", 0.8333, 0.1667, 0.1069], ["N", 0.1667, 0.6667, 0.12], ["N", 0.3333, 1.0, 0.12], ["N", 0.1667, 0.1667, 0.12], ["N", 0.3333, 0.5, 0.12], ["N", 0.5, 0.8333, 0.12], ["N", 0.5, 0.3333, 0.12], ["N", 0.6667, 0.6667, 0.12], ["N", 0.8333, 1.0, 0.12], ["N", 0.6667, 0.1667, 0.12], ["N", 0.8333, 0.5, 0.12], ["N", 0.0, 0.8333, 0.12], ["N", 1.0, 0.3333, 0.12], ["Ga", 0.1667, 0.6667, 0.1603], ["Ga", 0.3333, 1.0, 0.1603], ["Ga", 0.1667, 0.1667, 0.1603], ["Ga", 0.3333, 0.5, 0.1603], ["Ga", 0.5, 0.8333, 0.1603], ["Ga", 0.5, 0.3333, 0.1603], ["Ga", 0.6667, 0.6667, 0.1603], ["Ga", 0.8333, 1.0, 0.1603], ["Ga", 0.6667, 0.1667, 0.1603], ["Ga", 0.8333, 0.5, 0.1603], ["Ga", 0.0, 0.8333, 0.1603], ["Ga", 1.0, 0.3333, 0.1603], ["N", 0.0, 0.5, 0.1735], ["N", 0.1667, 0.8333, 0.1735], ["N", 0.0, 0.0, 0.1735], ["N", 0.1667, 0.3333, 0.1735], ["N", 0.3333, 0.6667, 0.1735], ["N", 0.3333, 0.1667, 0.1735], ["N", 0.5, 0.5, 0.1735], ["N", 0.6667, 0.8333, 0.1735], ["N", 0.5, 0.0, 0.1735], ["N", 0.6667, 0.3333, 0.1735], ["N", 0.8333, 0.6667, 0.1735], ["N", 0.8333, 0.1667, 0.1735], ["Ga", 0.0, 0.5, 0.2137], ["Ga", 0.1667, 0.8333, 0.2137], ["Ga", 0.0, 0.0, 0.2137], ["Ga", 0.1667, 0.3333, 0.2137], ["Ga", 0.3333, 0.6667, 0.2137], ["Ga", 0.3333, 0.1667, 0.2137], ["Ga", 0.5, 0.5, 0.2137], ["Ga", 0.6667, 0.8333, 0.2137], ["Ga", 0.5, 0.0, 0.2137], ["Ga", 0.6667, 0.3333, 0.2137], ["Ga", 0.8333, 0.6667, 0.2137], ["Ga", 0.8333, 0.1667, 0.2137], ["N", 0.1667, 0.6667, 0.2269], ["N", 0.3333, 1.0, 0.2269], ["N", 0.1667, 0.1667, 0.2269], ["N", 0.3333, 0.5, 0.2269], ["N", 0.5, 0.8333, 0.2269], ["N", 0.5, 0.3333, 0.2269], ["N", 0.6667, 0.6667, 0.2269], ["N", 0.8333, 1.0, 0.2269], ["N", 0.6667, 0.1667, 0.2269], ["N", 0.8333, 0.5, 0.2269], ["N", 0.0, 0.8333, 0.2269], ["N", 1.0, 0.3333, 0.2269], ["H", 0.3333, 1.0, 0.2479], ["H", 0.1667, 0.1667, 0.2479], ["H", 0.3333, 0.5, 0.2479], ["H", 0.5, 0.8333, 0.2479], ["H", 0.6667, 0.6667, 0.2479], ["H", 0.6667, 0.1667, 0.2479], ["H", 0.8333, 0.5, 0.2479], ["H", 0.0, 0.8333, 0.2479], ["H", 1.0, 0.3333, 0.2479], ["Nb", 0.4697, 0.5189, 0.8328], ["O", 0.6902, 0.8693, 0.6153], ["O", 0.4125, 0.8349, 0.8074], ["O", 0.3448, 0.1625, 0.6163], ["O", 0.2818, 0.2522, 0.9087], ["Nb", 0.4478, 0.5107, 0.7691], ["Nb", 0.997, 0.3043, 0.938], ["O", 0.7658, 0.4528, 0.8683], ["O", 0.7698, 0.0642, 0.8124], ["O", 0.1634, 0.4865, 0.9207], ["O", 0.4674, 0.9921, 0.9648], ["O", 0.2861, 0.4259, 0.8504], ["Nb", 0.5359, 0.7043, 0.9398], ["O", 0.5706, 0.926, 0.8548], ["O", 0.5359, 0.1352, 0.8312], ["O", 0.0269, 0.4703, 0.8623], ["Nb", 0.1663, 0.2141, 0.6761], ["O", 0.4195, 0.6586, 0.7594], ["O", 0.1411, 0.6102, 0.8094], ["O", 0.9416, 0.2299, 0.7613], ["O", 0.2549, 0.3649, 0.7555], ["O", 0.2521, 0.9722, 0.7182], ["O", 0.1779, 0.3389, 0.6123], ["O", 0.6598, 0.8354, 0.963], ["O", 0.0576, 0.0907, 0.7946], ["Nb", 0.0148, 0.8491, 0.6406], ["O", 0.1493, 0.0155, 0.6603], ["O", 0.3551, 0.667, 0.96], ["O", 0.0388, 0.4984, 0.9626], ["O", 0.975, 0.5194, 0.6144], ["O", 0.3231, 0.0779, 0.7751], ["Nb", 0.1725, 0.1542, 0.9363], ["Nb", 0.9449, 0.1714, 0.7976], ["Nb", 0.6956, 0.1836, 0.6397], ["O", 0.3166, 0.8224, 0.9187], ["Nb", 0.678, 0.5688, 0.8802], ["O", 0.5422, 0.492, 0.7407], ["Nb", 0.3494, 0.9957, 0.9381], ["O", 0.1262, 0.2194, 0.7112], ["O", 0.3153, 0.1416, 0.962], ["La", 0.4122, 0.1921, 0.874], ["O", 0.5331, 0.0595, 0.6178], ["La", 0.5864, 0.3839, 0.7026], ["O", 0.5097, 0.52, 0.9609], ["O", 0.2589, 0.1068, 0.8345], ["La", 0.9451, 0.7925, 0.9272], ["O", 0.1571, 0.3009, 0.9617], ["O", 0.8612, 0.2035, 0.9637], ["Nb", 0.5698, 0.0076, 0.8183], ["Nb", 0.8275, 0.9882, 0.6401], ["Nb", 0.2956, 0.8593, 0.7011], ["O", 0.8773, 0.326, 0.9114], ["Nb", 0.1805, 0.6452, 0.9369], ["O", 0.1475, 0.6688, 0.6984], ["Nb", 0.1799, 0.5115, 0.8372], ["O", 0.8478, 0.7225, 0.8796], ["O", 0.3229, 0.6422, 0.6161], ["O", 0.4614, 0.9197, 0.7196], ["O", 0.5312, 0.1969, 0.731], ["Nb", 0.9146, 0.4806, 0.89], ["O", 0.0024, 0.152, 0.657], ["Nb", 0.6464, 0.4755, 0.9408], ["O", 0.6426, 0.34, 0.9631], ["Nb", 0.2893, 0.6928, 0.782], ["O", 0.8575, 0.8621, 0.6595], ["Nb", 0.3694, 0.1015, 0.6501], ["O", 0.8063, 0.5361, 0.9176], ["O", 0.5373, 0.4111, 0.8494], ["O", 0.9761, 0.978, 0.6146], ["O", 0.2843, 0.8232, 0.7598], ["O", 0.6934, 0.3438, 0.6143], ["O", 0.6562, 0.6573, 0.9184], ["O", 0.4758, 0.1145, 0.9148], ["O", 0.3789, 0.3467, 0.7997], ["O", 0.8394, 0.4995, 0.7116], ["O", 0.2683, 0.4144, 0.6664], ["O", 0.1423, 0.8557, 0.6148], ["O", 0.514, 0.789, 0.9097], ["O", 0.1761, 0.9891, 0.9202], ["O", 0.8486, 0.3763, 0.6598], ["O", 0.686, 0.4964, 0.6602], ["O", 0.3329, 0.5568, 0.8079], ["O", 0.8261, 0.163, 0.6146], ["Nb", 0.4163, 0.838, 0.8784], ["O", 0.9736, 0.675, 0.6595], ["O", 0.0117, 0.165, 0.92], ["Nb", 0.3211, 0.485, 0.6299], ["O", 0.5684, 0.0558, 0.777], ["O", 0.8444, 0.683, 0.6145], ["O", 0.0425, 0.3228, 0.8186], ["O", 0.3587, 0.2331, 0.6748], ["O", 0.3473, 0.9486, 0.8709], ["Nb", 0.098, 0.3611, 0.7401], ["Nb", 0.2557, 0.155, 0.8001], ["O", 0.5533, 0.4041, 0.9064], ["O", 0.3324, 0.9239, 0.6637], ["O", 0.5591, 0.1948, 0.6638], ["Nb", 0.9698, 0.5094, 0.6895], ["O", 0.2955, 0.6724, 0.8608], ["O", 0.1394, 0.524, 0.7557], ["O", 0.0098, 0.985, 0.9602], ["O", 0.8003, 0.6409, 0.9631], ["O", 0.0565, 0.6516, 0.9091], ["O", 0.5775, 0.5942, 0.7992], ["Nb", 0.4414, 0.036, 0.7507], ["O", 0.5785, 0.6493, 0.8603], ["Nb", 0.8188, 0.5195, 0.6348], ["O", 0.4782, 0.4935, 0.6148], ["O", 0.0239, 0.3896, 0.7055], ["O", 0.1621, 0.7958, 0.961], ["O", 0.7173, 0.0524, 0.6605]]}, "definitions": "The barrier for holes is the channel's valence edge less the insulator's, and that for electrons is the insulator's conduction edge less the channel's. By our own rule, the glass's valence edge passes over one filled level for every 20 anions, which in oxides usually puts it 0.2 to 0.7 eV under the highest, and with nitrogen can put it further. Its conduction edge passes over up to as many empty levels that are spread over fewer than ten atoms.", "run_times": ["r²SCAN and HSE06 on the channel's crystal (4 atoms): 11 s on 16 vCPUs (Intel Xeon).", "melt, quench and vibrations of the glass with PET-MAD, 6 runs (102 atoms): 761 to 2,335 s each on 4 vCPUs (AMD EPYC, Intel Xeon).", "r²SCAN relaxation of the glass in the DFT code, 6 runs (102 atoms): 216 to 1,239 s each on 16 vCPUs (AMD EPYC, Intel Xeon).", "levels of the glass in the DFT code, once with HSE06 and twice with dielectric-dependent PBE0, 6 runs (102 atoms): 311 to 1,180 s each on 16 vCPUs (AMD EPYC, Intel Xeon).", "melt and quench of the insulator on the channel with PET-MAD, 10 runs (279 atoms): 1,283 to 3,893 s each on 16 vCPUs (AMD EPYC).", "r²SCAN relaxation of the stack in the DFT code, 10 runs (369 atoms): 440 to 789 s each on 16 vCPUs (AMD EPYC, Intel Xeon)."]}